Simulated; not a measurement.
{"formula": "K3Ac2NpSe6", "space_group": "C2/m", "property": "band gap", "method": {"name": "HSE06, without phonons or spin–orbit coupling", "program": "dft", "known_error": "We have no test on such magnets, and in our tests on four magnetic dioxides of actinides HSE06 missed the measured gap by 0.3 eV on average."}, "notes": ["Whether the gap is direct is judged in the zone of the magnetic cell, which is twice as large as the crystal's primitive cell and folds its bands.", "Spin–orbit coupling, which is left out, splits a partly filled f shell, and may change this gap markedly.", "The remaining notes are on the crystal's structure and ground state.", "A partly filled 5f shell has several states in r²SCAN, and a calculation can end in one that is up to 0.1 eV per atom above the lowest, with another gap and another ranking of the magnetic orders.", "The ground state's moments on neptunium are the spins alone, without the orbital moments that spin–orbit coupling brings. The real moments on neptunium, and their order, may be quite different, or they may vanish.", "r²SCAN puts the filled 5f levels of neptunium too high and the empty ones too low, so the real gap may be much wider than r²SCAN's.", "r²SCAN+rVV10 can choose the wrong magnetic order, or give one to a crystal that really has none."], "caution": "The crystal's structure or ground state is in some doubt; see the notes after the results.", "values": {"band_gap_eV": 2.37, "gap_type": "indirect", "least_direct_gap_eV": 2.58, "band_gap_with_spin_orbit_eV": null}, "structure": {"cell": {"a": 7.748, "b": 13.42, "c": 7.997, "beta": 108.92}, "sites": [["K", "2a", 0, 0, 0], ["K", "4g", 0, 0.3321, 0], ["Ac", "4h", 0, 0.1668, 0.5], ["Np", "2d", 0, 0.5, 0.5], ["Se", "4i", 0.2522, 0, 0.7184], ["Se", "8j", 0.2335, 0.3392, 0.7192]], "relaxed_in": "r²SCAN+rVV10", "starting_structure": "a calculated one from the Alexandria database"}, "ground_state": {"method": "r²SCAN+rVV10", "program": "dft", "energy_above_hull_meV_per_atom": 6, "band_gap_eV": 1.47, "band_gap_with_spin_orbit_eV": 1.22, "magnetic_order": "antiferromagnetic", "kind_of_order_is_decided_in_this_method": false}, "notes_on_the_results": {"notes": ["HSE06 with spin–orbit coupling isn't set up here for magnets. The change that the coupling makes in r²SCAN+rVV10 would leave a gap of 2.12 eV, but what it does to this partly filled shell there needn't hold in HSE06.", "The remaining notes are on the crystal's structure and ground state.", "The ground state's band edges weren't searched for again with spin–orbit coupling, so its gap with that may be too wide.", "A run with spin–orbit coupling can settle in several states, so it was started both afresh and from the saved density of a run without the coupling. The start from the density gives the values with the coupling, since it ended 182 meV per Np atom below the fresh start, which had a gap of 0.92 eV. These starts can't rule out a still lower state. Each run that read the density was on the DFT code, and its time includes a repeat of the run that saved it.", "The magnetic order is undecided, since the states that were compared may fill their orbitals differently."]}, "run_times": {"this_property": ["HSE06 single point with band energies, 2 runs (24 atoms, 9 k-points, bands at 3 k-points, spin-polarised): 21 to 27 min each on 32 vCPUs (Intel Xeon).", "PBEsol+U single point, 2 runs (24 atoms, 4 k-points, spin-polarised): 44 s to 9.9 min each on 4 vCPUs (Intel Xeon).", "PBEsol+U search for the lowest filling of the orbitals (24 atoms, 4 k-points, spin-polarised, light settings): 5.6 min on 4 vCPUs (Intel Xeon).", "Together these used 27 vCPU-hours."]}}